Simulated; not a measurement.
{"formula": "Ba8CuIn2", "space_group": "C2/m", "property": "surface energy and work function", "of": {"face": "(0 1 0)", "termination": "Ba8CuIn2, with Ba8CuIn2 at 2.99 Å beneath it as cut"}, "method": {"name": "r²SCAN on a slab", "program": "dft", "known_error": "In our r²SCAN tests, work functions were 0.2 eV too low on average and up to 0.7 (37 faces of 16 crystals), and five elements' mean surface energies within 21% of measurement; compounds' are untested."}, "notes": ["The surface stress is rough: in our test on one face of a metal, it went from 0.8 to 1.9 N/m with the mesh and the thickness.", "The cut breaks 9.7 Ba–Ba (3.98 to 4.13 Å), 7.3 Ba–In (3.73 to 3.90 Å) and 2.4 Ba–Cu (3.56 Å) bonds per nm², for the two new faces together.", "The slab is bare and stoichiometric. A learned potential (PET-OMat) chose its cut and starting positions, from which r²SCAN relaxed it. A reconstruction may have been missed, and no other thickness was tried."], "values": {"surface_energy_J_per_m2": 0.42, "work_function_eV": 2.52, "tensile_surface_stress_averaged_over_directions_N_per_m": 0.3, "outer_atoms_move_out_from_slab_middle_A": {"Ba": {"least": -0.04, "greatest": 0.33}, "Cu": -0.82, "In": -0.22}}, "structure": {"cell": {"a": 21.279, "b": 5.97, "c": 8.143, "beta": 107.39}, "sites": [["Ba", "4i", 0.0985, 0, 0.4207], ["Ba", "4i", 0.1558, 0, 0.9529], ["Ba", "4i", 0.2903, 0, 0.707], ["Ba", "4i", 0.4716, 0, 0.2062], ["Cu", "2a", 0, 0, 0], ["In", "4i", 0.315, 0, 0.2921]], "relaxed_in": "r²SCAN", "starting_structure": "a calculated one from the Alexandria database", "slab": {"atoms": 44, "thickness_A": 11.9, "surface_cell": {"a": 8.14, "b": 20.38, "gamma": 85.0}}}, "ground_state": {"method": "r²SCAN", "program": "dft", "energy_above_hull_meV_per_atom": 44, "magnetic_order": "none"}, "run_times": {"this_property": ["The learned potential PET-OMat, first guess at the structure, which DFT may not use (11 atoms): 9 s on 4 vCPUs (AMD EPYC).", "The learned potential PET-OMat, screening and relaxations of candidate slabs, 3 runs (at most 112 atoms): from 39 s (1 face) to 5.0 min (15 faces) on 16 vCPUs (AMD EPYC), summing to 6.6 min.", "r²SCAN relaxation in a fixed cell, 4 runs (cell with vacuum): from 3.4 min (22 atoms, 21 k-points, 4 steps) to 31 min (44 atoms, 20 k-points, 11 steps) on 16 vCPUs, summing to 50 min.", "r²SCAN single point, 8 runs: from 73 s (11 atoms, 480 k-points) to 5.4 min (44 atoms, 21 k-points, cell with vacuum) on 16 vCPUs, summing to 22 min.", "Together these used 21 vCPU-hours.", "These runs were for 4 cuts of its faces together."]}}